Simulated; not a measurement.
{"formula": "Na5SiAs3", "space_group": "P2_1/c", "property": "band gap under pressure", "method": {"name": "r²SCAN, from cells of slightly less and more volume with the shape and atoms relaxed, at 0 K", "program": "dft", "known_error": "In our tests of r²SCAN on nine mostly stiff crystals without moments, the gap's dE/d ln V was on average 1.0 eV from the measured one and its dE/dP 7 meV per GPa, though a soft crystal's error per GPa can be many times that."}, "notes": ["The remaining notes are on the crystal's structure and ground state.", "The gap in r²SCAN is typically 20 to 30% too narrow, by our tests."], "caution": "Some of these results are doubtful; see the notes after them.", "values": {"gap_slope_with_pressure_meV_per_GPa": null, "gap_slope_with_log_volume_eV": null, "least_direct_gap_slope_with_log_volume_eV": null, "hydrostatic_bulk_modulus_GPa": 29.6}, "structure": {"cell": {"a": 8.153, "b": 7.475, "c": 15.724, "beta": 121.57}, "sites": [["Na", "4e", 0.0037, 0.1633, 0.081], ["Na", "4e", 0.0717, 0.0054, 0.7571], ["Na", "4e", 0.2639, 0.5161, 0.0875], ["Na", "4e", 0.318, 0.6521, 0.7418], ["Na", "4e", 0.4174, 0.0299, 0.0825], ["Si", "4e", 0.343, 0.1406, 0.4149], ["As", "4e", 0.0778, 0.2392, 0.9197], ["As", "4e", 0.347, 0.6848, 0.934], ["As", "4e", 0.3561, 0.2338, 0.275]], "relaxed_in": "r²SCAN", "starting_structure": "a measured one from the Crystallography Open Database"}, "ground_state": {"method": "r²SCAN", "program": "dft", "energy_above_hull_meV_per_atom": 0, "band_gap_eV": 1.4, "magnetic_order": "none"}, "notes_on_the_results": {"notes": ["With 2% less and more volume (steps of 0.02 in ln V), and the shape and atoms relaxed, the pressure changes by +0.62 and −0.56 GPa, which is a bulk modulus of 29.6 GPa. Each 1% of volume changes a by 0.24%, b by 0.41% and c by 0.39%, and the angles too.", "The r²SCAN gap changes by +13 meV when squeezed and by −45 meV when stretched. Those make no single slope. The squeezed side alone gives a dE/d ln V of −0.67 eV and the stretched side −2.24, and neither counts as a result.", "The least direct gap changes by +15 meV when squeezed and by −79 meV when stretched. Those make no single slope. The squeezed side alone gives a dE/d ln V of −0.74 eV and the stretched side −3.97, and neither counts as a result."]}, "run_times": {"this_property": ["r²SCAN relaxation in a fixed cell, 9 runs (36 atoms, 48 k-points): from 18 s (1 step) to 3.7 min (5 steps) on 16 vCPUs (Intel Xeon), summing to 9.3 min.", "r²SCAN single point with band energies, 3 runs (36 atoms, 18 k-points): from 19 s to 24 s (both of those: bands at 24 k-points) on 16 vCPUs, summing to 67 s.", "Together these used 2.8 vCPU-hours."]}}